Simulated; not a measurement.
{"formula": "K2Na4Be2O5", "space_group": "P4_2/mnm", "property": "point defect", "of": {"defect": "interstitial O"}, "method": {"name": "HSE06 supercell at one k-point, with the atoms held where r²SCAN left them after a search in PBEsol, and corrected for its size", "program": "VASP 6.6.1, with our DFT code for the band gap and the permittivities, and pydefect 0.10.1 for the correction"}, "notes": ["Charges from 0 to −2 were calculated, in a supercell of 104 atoms whose images lie 11.8 Å apart. There, at one mean-value k-point, away from Γ, VASP relaxed nine defect structures with PBEsol, and then, with r²SCAN, the best at each charge that the defect held. A relaxation stops, often at its first step in the second functional, once it is predicted to gain under 4 meV more in the first or 8 meV in the second, and that gain is counted. One that runs out of steps may have up to 50 meV left. The size correction (after Kumagai and Oba) uses a static permittivity of 6.4 to 7.3 by axis.", "Only its likeliest places were calculated, so a lower one may have been missed. Only the nearest neighbours are listed, so longer bonds may be left out.", "The remaining notes are on the crystal's structure and ground state.", "The gap in r²SCAN is typically 20 to 30% too narrow, by our tests."], "caution": "Some of these results are doubtful; see the notes after them.", "values": {"host_band_gap_eV": 4.14, "stable_charges": [0, -2], "further_charges_may_be_stable": true, "transition_levels": [{"charges": "0/-2", "above_valence_band_eV": 2.65, "below_conduction_band_eV": 1.49}]}, "structure": {"cell": {"a": 5.923, "c": 9.948}, "sites": [["K", "4f", 0.32, 0.32, 0], ["Na", "4d", 0, 0.5, 0.25], ["Na", "4e", 0, 0, 0.2256], ["Be", "4g", 0.1873, 0.8127, 0], ["O", "2a", 0, 0, 0], ["O", "8j", 0.2257, 0.2257, 0.3619]], "relaxed_in": "r²SCAN", "starting_structure": "a calculated one from the Materials Project"}, "ground_state": {"method": "r²SCAN", "program": "our DFT code", "energy_above_hull_meV_per_atom": 0, "magnetic_order": "none"}, "notes_on_the_results": {"notes": ["VASP then ran HSE06 on three of the defect's structures and on the perfect cell, with the atoms held. Those are the states that were stable in r²SCAN or might become so, and the hybrid hasn't tested any other charge. The valence-band top is the perfect cell's highest level, moved by r²SCAN's step from its k-point to the true top, and the gap of 4.1 eV is HSE06's by our DFT code.", "As the Fermi level rises through the gap, the defect's charge goes from 0 to −2. (0/−2) lies 2.65 eV above the valence-band top and 1.49 eV below the conduction-band bottom. It takes more than one electron at once (negative U), and there the charge −1 lies 0.34 eV higher. No positive state was found to be stable in the gap.", "Counting from the valence-band top, the study from r²SCAN's energies, in the same gap, has (0/−2) at 2.53 eV.", "At a charge of −2, it has 2 Be at 1.69 Å, 2 Na at 2.22 Å and 2 K at 2.44 Å. At a charge of 0, it has 1 O at 1.51 Å and 1 Be at 1.71 Å, and one O atom has moved 0.8 Å away from it.", "At a charge of 0, HSE06 leaves a force of 0.7 eV/Å, net of any in the perfect cell, on an atom, so that state might gain up to some tenths of an eV by relaxing.", "No run was made at a positive charge, since the search stops where PBEsol shows no level of the defect's own for more holes, so such a state isn't ruled out.", "HSE06 often makes so wide a gap too narrow, by a few tenths of an eV or, in the widest, by over 2 eV, so levels may lie further from one edge or both than is given, and one just inside the true gap may be missed."], "on_the_method": {"known_error": "This sort of defect wasn't checked systematically, but donors' levels deeper than 0.1 eV were 0.3 eV from measured ones on average, and anion vacancies' 0.5 eV."}}, "run_times": {"this_property": ["Our DFT code, r²SCAN single point (26 atoms, 36 k-points): 16 s on 4 vCPUs (Intel Xeon).", "Our DFT code, HSE06 single point with band energies (26 atoms, 18 k-points, bands at 1 k-point): 33 s on 16 vCPUs (AMD EPYC).", "Our DFT code, r²SCAN single point with band energies (26 atoms, 75 k-points, bands at 4 k-points): 12 s on 4 vCPUs (Intel Xeon).", "Our DFT code, r²SCAN DFPT Γ-point phonons, permittivity and Born charges with their ground state (26 atoms, 36 k-points, further k-points of its own for the field's response): 37 s on 16 vCPUs (AMD EPYC).", "pydefect, finite-size charge corrections, 8 runs: 2 to 3 s each on 4 vCPUs (AMD EPYC), summing to 22 s.", "Its runs, timed or not, include those on the perfect crystal, and the semilocal search for the defect's structures."]}}